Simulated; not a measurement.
{"formula": "K2MgSiSe4", "space_group": "I-42m", "property": "effective masses", "method": {"name": "r²SCAN+rVV10 without spin–orbit coupling or phonons, as the bare bands' conductivity masses, averaged over each edge's carriers at 300 K", "program": "The DFT code and BoltzTraP2 26.3.1", "known_error": "In our tests against HSE06 with spin–orbit coupling, r²SCAN's mean masses were 8% off for the electrons of 12 semiconductors and 13% off for the holes of nine, which were mostly too light."}, "notes": ["A carrier's mass is the harmonic mean over directions.", "The distance to the next band is the least at one k-point, among the states within 0.1 eV of the edge.", "Coordinates of k are in the reciprocal axes of the conventional cell.", "The remaining notes are on the crystal's structure and ground state.", "The gap in r²SCAN+rVV10 is typically 20 to 30% too narrow, by our tests."], "structure": {"cell": {"a": 7.957, "c": 6.565}, "sites": [["K", "4c", 0, 0.5, 0], ["Mg", "2a", 0, 0, 0], ["Si", "2b", 0, 0, 0.5], ["Se", "8i", 0.1607, 0.1607, 0.2836]], "relaxed_in": "r²SCAN+rVV10", "starting_structure": "a calculated one, made by putting other elements into a structure from the Materials Project or the Crystallography Open Database and relaxing it with the learned potential PET-OMat"}, "values": {"electron_mass_mₑ": 0.55, "electron_masses_by_direction_mₑ": {"in the ab plane": 0.51, "along c": 0.64}, "electron_density_of_states_mass_mₑ": 0.53, "effective_density_of_conduction_states_at_300_K_per_cm3": 9.8e+18, "conduction_bottom_at": "zone-boundary point k = (1, 0, 0)", "distance_to_the_next_conduction_band_eV": 1.24, "hole_mass_mₑ": 1.3, "hole_masses_by_direction_mₑ": {"in the ab plane": 1.1, "along c": 2.3}, "hole_density_of_states_mass_mₑ": 1.3, "effective_density_of_valence_states_at_300_K_per_cm3": 3.9e+19, "valence_top_at": "zone-boundary point k = (1, 0, 0)", "distance_to_the_next_valence_band_eV": 0.16}, "ground_state": {"method": "r²SCAN+rVV10", "program": "dft", "energy_above_hull_meV_per_atom": 0, "magnetic_order": "none"}, "run_times": {"this_property": ["r²SCAN+rVV10 single point with band energies, 2 runs (8 atoms, 45 k-points): 10 s (bands at 6 k-points) and 12 s (bands at 36 k-points) on 4 vCPUs (AMD EPYC).", "r²SCAN+rVV10 single point with band energies, 4 runs (8 atoms, 45 k-points): from 12 s (bands at 168 k-points) to 21 s (bands at 320 k-points) on 16 vCPUs, summing to 68 s.", "BoltzTraP2, band interpolation and Boltzmann transport (8 atoms, 4 bands, 409 irreducible k-points): 12 s on 4 vCPUs (Intel Xeon).", "Together these used 20 vCPU-minutes."]}}